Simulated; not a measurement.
{"series": "Ions by the loss of OH from M(EtCp)(OH), in the gas", "what_changes": "the central atom, M", "about": "These values are gathered from the members' own records, and the series may have further members that aren't given here. A pair of members is compared in the methods that have both. The methods disagree on it if two put it in opposite orders, each by more than any stated margin, and it's otherwise too close to tell if one is within that margin. Signs are counted likewise. A percentage is null where the mean size is within the margin. Agreement between methods doesn't show that they're right.", "quantities": [{"quantity": "the threshold at 0 K of dissociative attachment, with the electron on what is lost, in eV", "methods_and_checks": ["A threshold is the least energy that an electron has to bring for the parts at rest, with no barrier or resonance calculated, and a negative one means that the step gives out energy. Single points in PySCF, in a triple-zeta basis with diffuse functions (quadruple zeta for CCSD(T)), on ωB97X-D3(BJ) structures, with a shared spin–orbit shift and, unless the value is vertical, zero-point energy. A member may never have been made. Each ion has the lowest form that any start reached. Other isomers weren't searched for, and may lie lower. Thresholds of attachment aren't checked against measurements."], "members": [{"member": "e⁻ + Mg(EtCp)(OH) → Mg(EtCp) + OH⁻", "ωB97M-V": 3.03, "PBE0-D3(BJ)": 2.86, "r²SCAN-D4": 2.88, "B2GP-PLYP-D3(BJ)": 2.92, "CCSD(T)": 2.94}, {"member": "e⁻ + Mn(EtCp)(OH) → Mn(EtCp) + OH⁻", "ωB97M-V": 2.58, "PBE0-D3(BJ)": 2.48, "r²SCAN-D4": 2.44, "B2GP-PLYP-D3(BJ)": 2.43}, {"member": "e⁻ + Co(EtCp)(OH) → Co(EtCp) + OH⁻", "ωB97M-V": 2.53, "PBE0-D3(BJ)": 2.63, "r²SCAN-D4": 2.67, "B2GP-PLYP-D3(BJ)": 2.2}, {"member": "e⁻ + Ni(EtCp)(OH) → Ni(EtCp) + OH⁻", "ωB97M-V": 2.33, "PBE0-D3(BJ)": 2.53, "r²SCAN-D4": 2.8, "B2GP-PLYP-D3(BJ)": 1.83}], "agreement": {"margin": 0.05, "all methods": {"on_each_member's_sign": {"agree": 4, "disagree": 0}, "on_each_pair's_order": {"agree": 3, "disagree": 3}}, "PBE0-D3(BJ) against ωB97M-V": {"on_each_member's_sign": {"agree": 4, "disagree": 0}, "on_each_pair's_order": {"agree": 4, "disagree": 0, "too_close_to_tell": 2}, "mean_difference": 0.0075, "mean_absolute_difference_as_percent_of_the_mean_size": 5.4, "mean_absolute_difference_in_changes_between_members_as_percent_of_their_mean_size": 60.9}, "r²SCAN-D4 against ωB97M-V": {"on_each_member's_sign": {"agree": 4, "disagree": 0}, "on_each_pair's_order": {"agree": 3, "disagree": 2, "too_close_to_tell": 1}, "mean_difference": 0.08, "mean_absolute_difference_as_percent_of_the_mean_size": 8.6, "mean_absolute_difference_in_changes_between_members_as_percent_of_their_mean_size": 99.5}, "B2GP-PLYP-D3(BJ) against ωB97M-V": {"on_each_member's_sign": {"agree": 4, "disagree": 0}, "on_each_pair's_order": {"agree": 5, "disagree": 0, "too_close_to_tell": 1}, "mean_difference": -0.272, "mean_absolute_difference_as_percent_of_the_mean_size": 10.4, "mean_absolute_difference_in_changes_between_members_as_percent_of_their_mean_size": 62.8}}}, {"quantity": "the threshold at 0 K of dissociative ionisation, in eV", "methods_and_checks": ["A threshold is the least energy that an electron has to bring for the parts at rest, with no barrier or resonance calculated, and a negative one means that the step gives out energy. Single points in PySCF, in a triple-zeta basis with diffuse functions (quadruple zeta for CCSD(T)), on ωB97X-D3(BJ) structures, with a shared spin–orbit shift and, unless the value is vertical, zero-point energy. A member may never have been made. Each ion has the lowest form that any start reached. Other isomers weren't searched for, and may lie lower. The check that follows covers only the members that are marked as within it. On 16 measured thresholds of dissociative ionisation (of halomethanes, three hydrides and three carbonyls), ωB97M-V is off by a mean of 0.25 eV (2.1%), which passes the limit of 3% that was set beforehand, as do its trends."], "members": [{"member": "e⁻ + Mg(EtCp)(OH) → Mg(EtCp)⁺ + OH + 2 e⁻", "ωB97M-V": 11.01, "PBE0-D3(BJ)": 10.88, "r²SCAN-D4": 10.94, "B2GP-PLYP-D3(BJ)": 11.09, "CCSD(T)": 11.14}, {"member": "e⁻ + Mn(EtCp)(OH) → Mn(EtCp)⁺ + OH + 2 e⁻", "ωB97M-V": 10.71, "PBE0-D3(BJ)": 10.58, "r²SCAN-D4": 10.7, "B2GP-PLYP-D3(BJ)": 10.75}, {"member": "e⁻ + Co(EtCp)(OH) → Co(EtCp)⁺ + OH + 2 e⁻", "ωB97M-V": 10.74, "PBE0-D3(BJ)": 10.6, "r²SCAN-D4": 10.72, "B2GP-PLYP-D3(BJ)": 10.79}, {"member": "e⁻ + Ni(EtCp)(OH) → Ni(EtCp)⁺ + OH + 2 e⁻", "note": "The methods disagree on the spin of Ni(EtCp)⁺: the singlet is lower in B2GP-PLYP-D3(BJ), by up to 0.13 eV. The relaxed Ni(EtCp)⁺ is taken as the triplet in every method. ", "ωB97M-V": 10.7, "PBE0-D3(BJ)": 10.61, "r²SCAN-D4": 10.74, "B2GP-PLYP-D3(BJ)": 10.75}], "agreement": {"margin": 0.05, "all methods": {"on_each_member's_sign": {"agree": 4, "disagree": 0}, "on_each_pair's_order": {"agree": 3, "disagree": 0, "too_close_to_tell": 3}}, "PBE0-D3(BJ) against ωB97M-V": {"on_each_member's_sign": {"agree": 4, "disagree": 0}, "on_each_pair's_order": {"agree": 3, "disagree": 0, "too_close_to_tell": 3}, "mean_difference": -0.123, "mean_absolute_difference_as_percent_of_the_mean_size": 1.1, "mean_absolute_difference_in_changes_between_members_as_percent_of_their_mean_size": 15.6}, "r²SCAN-D4 against ωB97M-V": {"on_each_member's_sign": {"agree": 4, "disagree": 0}, "on_each_pair's_order": {"agree": 3, "disagree": 0, "too_close_to_tell": 3}, "mean_difference": -0.015, "mean_absolute_difference_as_percent_of_the_mean_size": 0.3, "mean_absolute_difference_in_changes_between_members_as_percent_of_their_mean_size": 35.4}, "B2GP-PLYP-D3(BJ) against ωB97M-V": {"on_each_member's_sign": {"agree": 4, "disagree": 0}, "on_each_pair's_order": {"agree": 3, "disagree": 0, "too_close_to_tell": 3}, "mean_difference": 0.055, "mean_absolute_difference_as_percent_of_the_mean_size": 0.5, "mean_absolute_difference_in_changes_between_members_as_percent_of_their_mean_size": 12.5}}}, {"quantity": "the threshold at 0 K of dissociative attachment, with the electron on what remains, in eV", "methods_and_checks": ["A threshold is the least energy that an electron has to bring for the parts at rest, with no barrier or resonance calculated, and a negative one means that the step gives out energy. Single points in PySCF, in a triple-zeta basis with diffuse functions (quadruple zeta for CCSD(T)), on ωB97X-D3(BJ) structures, with a shared spin–orbit shift and, unless the value is vertical, zero-point energy. A member may never have been made. Each ion has the lowest form that any start reached. Other isomers weren't searched for, and may lie lower. Thresholds of attachment aren't checked against measurements."], "members": [{"member": "e⁻ + Mg(EtCp)(OH) → Mg(EtCp)⁻ + OH", "ωB97M-V": 3.6, "PBE0-D3(BJ)": 3.48, "r²SCAN-D4": 3.63, "B2GP-PLYP-D3(BJ)": 3.67, "CCSD(T)": 3.64}, {"member": "e⁻ + Mn(EtCp)(OH) → Mn(EtCp)⁻ + OH", "ωB97M-V": 3.5, "PBE0-D3(BJ)": 3.51, "r²SCAN-D4": 3.72, "B2GP-PLYP-D3(BJ)": 3.38}, {"member": "e⁻ + Co(EtCp)(OH) → Co(EtCp)⁻ + OH", "ωB97M-V": 3.58, "PBE0-D3(BJ)": 3.4, "r²SCAN-D4": 3.29, "B2GP-PLYP-D3(BJ)": 3.16}, {"member": "e⁻ + Ni(EtCp)(OH) → Ni(EtCp)⁻ + OH", "note": "The singlet of Ni(EtCp)⁻ lies too close to its triplet to be sure of its spin.", "ωB97M-V": 3.45, "PBE0-D3(BJ)": 3.37, "r²SCAN-D4": 3.54, "B2GP-PLYP-D3(BJ)": 2.88}], "agreement": {"margin": 0.05, "all methods": {"on_each_member's_sign": {"agree": 4, "disagree": 0}, "on_each_pair's_order": {"agree": 1, "disagree": 3, "too_close_to_tell": 2}}, "PBE0-D3(BJ) against ωB97M-V": {"on_each_member's_sign": {"agree": 4, "disagree": 0}, "on_each_pair's_order": {"agree": 1, "disagree": 1, "too_close_to_tell": 4}, "mean_difference": -0.0925, "mean_absolute_difference_as_percent_of_the_mean_size": 2.8, "mean_absolute_difference_in_changes_between_members_as_percent_of_their_mean_size": 115.1}, "r²SCAN-D4 against ωB97M-V": {"on_each_member's_sign": {"agree": 4, "disagree": 0}, "on_each_pair's_order": {"agree": 1, "disagree": 3, "too_close_to_tell": 2}, "mean_difference": 0.0125, "mean_absolute_difference_as_percent_of_the_mean_size": 4.5, "mean_absolute_difference_in_changes_between_members_as_percent_of_their_mean_size": 300.0}, "B2GP-PLYP-D3(BJ) against ωB97M-V": {"on_each_member's_sign": {"agree": 4, "disagree": 0}, "on_each_pair's_order": {"agree": 3, "disagree": 1, "too_close_to_tell": 2}, "mean_difference": -0.26, "mean_absolute_difference_as_percent_of_the_mean_size": 8.4, "mean_absolute_difference_in_changes_between_members_as_percent_of_their_mean_size": 418.9}}}]}